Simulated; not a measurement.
{"formula": "RbSn2(PO4)3", "space_group": "R-3", "property": "large polarons", "method": {"name": "r²SCAN, by Fröhlich's model and Feynman's solution of it, from the band masses, the Born charges and the vibrations at Γ", "program": "dft", "known_error": "In our tests on six simple semiconductors and halides, the electrons' coupling lay within 20% of the value that follows from measurements in five (listed by Devreese, arXiv:cond-mat/0004497) and was half of it in CuCl (whose measured phonon we took from memory), and holes, edges of d or f bands and compounds of Pb, Bi or Po weren't tested."}, "notes": ["Spin–orbit coupling is left out. Where an edge is made of the levels of Sn, other than s levels, it can change that carrier's mass severalfold, and the other values change with the mass.", "Masses are in electron masses, at the polar phonons' energy from each band edge, and α is the Fröhlich coupling. The model leaves out short-range forces, which can trap a carrier whatever its α.", "Here k is in the reciprocal vectors of the cell that is given.", "The remaining notes are on the crystal's structure and ground state.", "The gap in r²SCAN is typically 20 to 30% too narrow, by our tests."], "values": {"electron_frohlich_coupling": 2.41, "electron_polaron_binding_meV": 157, "electron_polaron_mass_m_e": 0.86, "hole_frohlich_coupling": null, "hole_polaron_binding_meV": null, "hole_polaron_mass_m_e": null, "mean_longitudinal_polar_phonon_meV": 63}, "structure": {"cell": {"a": 8.332, "c": 24.115}, "sites": [["Rb", "3a", 0, 0, 0], ["Rb", "3b", 0, 0, 0.5], ["Sn", "6c", 0, 0, 0.1493], ["Sn", "6c", 0, 0, 0.3443], ["P", "18f", 0.0017, 0.2894, 0.2505], ["O", "18f", 0.0299, 0.8265, 0.0955], ["O", "18f", 0.0392, 0.2174, 0.1965], ["O", "18f", 0.0743, 0.8557, 0.3964], ["O", "18f", 0.0896, 0.8593, 0.7042]], "relaxed_in": "r²SCAN", "starting_structure": "a measured one from the Crystallography Open Database"}, "ground_state": {"method": "r²SCAN", "program": "dft", "energy_above_hull_meV_per_atom": 0, "magnetic_order": "none"}, "notes_on_the_results": {"notes": ["ε∞ is 2.78 and ε₀ is 6.72, and 1/ε∞ − 1/ε₀, as a mean over directions, is 0.211. The longitudinal polar modes that screen most lie between 29 and 149 meV. One mean stands for them only roughly.", "Electrons, at Γ: the conductivity mass is 0.53, and α uses ⟨√m⟩² = 0.52. Summed over the polar modes, α is 2.41, and with a mean phonon of 63 meV the length √(ħ/2mω) is 10.7 Å. The polaron is bound by 157 meV, and its mass is 0.86.", "Holes, at the zone-boundary point k = (0, 0.5, 1): the conductivity mass is 27, and α uses ⟨√m⟩² = 17. Summed over the polar modes, α is 13.74, and with a mean phonon of 63 meV the length √(ħ/2mω) is 1.9 Å. The polaron is bound by 1440 meV, and its mass is 23000. With the band's anisotropy, the coupling adds to the polaron's mass, to first order, as α = 17.74 would in a round band. By direction and band, the masses run from about 8.0 to 290 or more, so one mass stands for them only roughly. The polaron's binding and mass are unsure, since so strongly coupled a carrier may well trap itself and hop, which a large polaron's model doesn't describe. The conductivity mass and the polaron's mass are unsure, since they depend on how the band is interpolated and averaged between the calculated directions. None of these numbers for the holes counts as a value, since in some directions their band turns back short of the energy at which its mass is fitted, so that the fitted masses jump from one direction to the next, and since in r²SCAN another valley at a point near k = (0.09, −0.07, 0.25), or a flat stretch of the band, lies within 0.05 eV of their edge, and the model leaves that out.", "Each band within 0.12 eV of an edge is calculated out to 0.4 Å⁻¹ from it, and interpolated smoothly between the calculated directions. The conductivity mass is from the carriers' mean squared speed in those bands, by Boltzmann's weights. Their kT is set to two fifths of the phonons' energy, so that a parabolic band's current would be carried at that energy.", "For the coupling and the range of masses, a band is taken as a parabola in each direction, which understates α and the polaron's mass where it flattens further out. Where it doesn't reach the phonons' energy, the parabola is fitted where it comes nearest to that, and is rough. In the coupling, a split-off band counts by its Boltzmann factor at 300 K, or is left out if it's over 0.04 eV away and flat in some direction. A polaron's mass is the conductivity mass times the factor that Feynman's whole solution gives for the ellipsoid that best fits its band."]}, "run_times": {"this_property": ["r²SCAN DFPT Γ-point phonons, permittivity and Born charges with their ground state (36 atoms, 25 k-points, further k-points of its own for the field's response): 83 s on 16 vCPUs (AMD EPYC).", "r²SCAN single point with band energies, 4 runs (36 atoms, 25 k-points): from 6 s (bands at 15 k-points) to 81 s (bands at 189 k-points) on 16 vCPUs, summing to 2.3 min.", "Together these used 59 vCPU-minutes."]}}